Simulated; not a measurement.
{"formula": "Co7Sn8", "space_group": "P2/m", "property": "orbital make-up of the electronic states", "method": {"name": "r²SCAN, with Löwdin's projections of the states", "program": "our DFT code", "known_error": "In our tests on 61 crystals, our DFT code and VASP agreed within 0.05 eV on a centre and 1 point on a share nine times in ten, but another choice of orbitals often changes a share by 10 to 60% of itself, and typically moves a centre by 0.1 eV, or by 0.3 for an early metal's d and 0.7 for a metal's p."}, "notes": ["Our DFT code projects the states on free atoms' orbitals, made orthogonal by Löwdin's method, and our own script averages over energy, so counts and shares are approximate.", "A shell's centre is the mean energy of the middle 80% of its filled states, over all its element's atoms, and its marks are the means around their 10% and 90% points. Its count includes its share of the bonds, so a formally empty shell has one too.", "Energies are from the Fermi level, and states are counted down to −12 eV, or −17 for Sn 5s and Sn 5p. A shell may have gaps between its marks, so its centre is a mean and needn't be a level. Weight in a distant band can pull a mark far out, and the centre too.", "Densities of states are of both spins, and are converged to about 5%, except beside narrow peaks and in dips. Those at the Fermi level are averaged over about 0.1 eV, so beside a steep edge they take in its tail.", "The rest of the states lies in shells that aren't named, such as most elements' outer s, or in no orbital, as between the atoms. Most metals' empty p shells aren't projected on, so their neighbours' counts and shares take in part of that weight.", "These states are calculated without spin–orbit coupling, which would split Sn 5p.", "The remaining notes are on the crystal's structure and ground state.", "r²SCAN puts the magnetic metals Cr, Fe and Co too low in energy beside many of their compounds, so one that has been made can seem unstable, most of all where that element is among its competing phases. r²SCAN puts grey tin, the reference for Sn, about 0.1 eV per atom too far below white tin, the metal (against the real difference in Mehl et al., arXiv:2010.07168). So a metal's formation energy can be about 0.1 eV too high for each Sn atom, as our fit to measured intermetallics also finds, with a wide scatter. That changes its energy above the hull only where elemental Sn is a competing phase.", "r²SCAN can give a metal moments that are too large, or that the real one lacks, and can choose the wrong order."], "caution": "The crystal's structure or ground state is in some doubt; see the notes after the results.", "structure": {"cell": {"a": 5.259, "b": 4.013, "c": 12.394, "beta": 100.49}, "sites": [["Co", "1a", 0, 0, 0], ["Co", "1d", 0.5, 0, 0], ["Co", "1f", 0, 0.5, 0.5], ["Co", "2m", 0.3432, 0, 0.2182], ["Co", "2n", 0.134, 0.5, 0.2862], ["Sn", "2m", 0.1669, 0, 0.8208], ["Sn", "2m", 0.2355, 0, 0.4341], ["Sn", "2n", 0.2774, 0.5, 0.073], ["Sn", "2n", 0.349, 0.5, 0.6671]], "relaxed_in": "r²SCAN", "starting_structure": "a guess, made by putting other elements into another crystal's structure, and relaxing or resizing it with learned potentials"}, "values": {"filled_shells": {"Co 3d": {"electrons_per_atom": 8.0, "centre_eV": -1.94, "lower_mark_eV": -3.7, "upper_mark_eV": -0.6}, "Sn 5s": {"electrons_per_atom": 1.5, "centre_eV": -7.64, "lower_mark_eV": -10.4, "upper_mark_eV": -3.2}, "Sn 5p": {"electrons_per_atom": 2.7, "centre_eV": -3.64, "lower_mark_eV": -8.1, "upper_mark_eV": -1.0}}, "states_at_the_fermi_level_per_eV_per_atom": 0.37, "mean_states_per_eV_per_atom_in_ranges_from_the_fermi_level": {"−1.5 to 0 eV": 1.17, "−0.3 to 0 eV": 0.5, "0 to 0.3 eV": 0.39, "0 to 1.5 eV": 0.52}, "shares_at_the_fermi_level_percent": {"Co 3d": 61, "Sn 5p": 29, "Sn 5s": 4, "the rest": 5}, "states_at_the_fermi_level_per_eV_per_atom_of_its_element": {"Co 3d": 0.48, "Sn 5s": 0.03, "Sn 5p": 0.2}}, "ground_state": {"method": "r²SCAN", "program": "our DFT code", "energy_above_hull_meV_per_atom": 80, "magnetic_order": "ferromagnetic", "kind_of_order_is_decided_in_this_method": false}, "notes_on_the_results": {"notes": ["Within 1.5 eV of the Fermi level the density of states, per eV and atom and averaged over about 0.1 eV, is highest (1.63) at −1.30 eV. Within 1.5 eV of the Fermi level it is lowest (0.34) at +0.10 eV.", "The remaining notes are on the crystal's structure and ground state.", "The magnetic order is undecided, since the lowest states are too close to rank with confidence."]}, "run_times": {"this_property": ["Our DFT code, r²SCAN single point with density of states, 2 runs (15 atoms, 1,248-point k-mesh for the density of states, spin-polarised): 2.6 min (189 k-points) and 5.2 min (715 k-points) on 16 vCPUs (AMD EPYC)."]}}